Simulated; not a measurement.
{"formula": "TiFe6Ge6", "space_group": "P6/mmm", "property": "surface energy and work function", "of": {"face": "(1 0 -1 0)", "terminations": ["2 Ge, with 4 Fe at 0.72 Å beneath it as cut", "TiFe2Ge2, with 2 Ge at 1.45 Å beneath it as cut"]}, "method": {"name": "r²SCAN on a slab", "program": "dft", "known_error": "In our r²SCAN tests on four faces of Fe and Ni, work functions were 0.25 to 1.0 eV too low, and Fe's mean surface energy matched measurement; other magnets' are untested."}, "notes": ["The slab was started in the crystal's magnetic order, and no other was tried at the face.", "The surface stress is rough: in our test on one face of a metal, it went from 0.8 to 1.9 N/m with the mesh and the thickness.", "The moments are sizes, for each element's outermost atoms, however deep those lie. Each is within a sphere whose radius is about 0.4 of its atom's shortest bond, so a change in that bond at the face changes the value by that alone.", "The cut breaks 19.7 Fe–Ge (2.48 to 2.60 Å), 9.9 Fe–Fe (2.51 Å), 9.9 Ti–Fe (3.22 Å) and 7.4 Ti–Ge (2.90 Å) bonds per nm², for the two new faces together.", "The slab's two sides differ, so its energy and stress are their means, and any pair of numbers is in the order of the terminations.", "The slab is bare and stoichiometric. A learned potential (PET-OMat) chose its cut and starting positions, from which r²SCAN relaxed it, with its middle held. A reconstruction may have been missed, and no other thickness was tried.", "The remaining notes are on the crystal's structure and ground state.", "r²SCAN puts the magnetic metals Cr, Fe and Co too low in energy beside many of their compounds, so one that has been made can seem unstable, most of all where that element is among its competing phases.", "r²SCAN can give a metal moments that are too large, or that the real one lacks, and can choose the wrong order."], "values": {"mean_surface_energy_J_per_m2": 1.48, "work_function_eV": [4.58, 4.24], "mean_tensile_surface_stress_averaged_over_directions_N_per_m": 1.4, "outer_atoms_move_out_from_slab_middle_A": [{"Ge": -0.06}, {"Fe": -0.06, "Ti": -0.29, "Ge": 0.11}], "moment_within_spheres_of_topmost_atoms_μB": [{"Fe": 2.54}, {"Fe": 2.76}], "their_moment_within_spheres_in_the_crystal_μB": [{"Fe": 2.51}, {"Fe": 2.51}]}, "structure": {"cell": {"a": 5.024, "c": 8.077}, "sites": [["Ti", "1a", 0, 0, 0], ["Fe", "6i", 0.5, 0, 0.2494], ["Ge", "2c", "1/3", "2/3", 0], ["Ge", "2d", "1/3", "2/3", 0.5], ["Ge", "2e", 0, 0, 0.3308]], "relaxed_in": "r²SCAN", "starting_structure": "a calculated one from the Materials Project", "slab": {"atoms": 39, "thickness_A": 13.1, "surface_cell": {"a": 5.02, "b": 8.08, "gamma": 90.0}}}, "ground_state": {"method": "r²SCAN", "program": "dft", "energy_above_hull_meV_per_atom": 7, "magnetic_order": "antiferromagnetic"}, "run_times": {"this_property": ["The learned potential PET-OMat, first guess at the structure, which DFT may not use (13 atoms): 7 s on 4 vCPUs (Intel Xeon).", "The learned potential PET-OMat, screening and relaxations of candidate slabs, 3 runs (at most 96 atoms): from 62 s (1 face) to 3.2 min (12 faces) on 16 vCPUs (AMD EPYC), summing to 5.6 min.", "r²SCAN relaxation in a fixed cell, 4 runs (spin-polarised, cell with vacuum): from 37 s (26 atoms, 64 k-points, 4 steps) to 3.9 min (39 atoms, 40 k-points, 6 steps) on 16 vCPUs (AMD EPYC), summing to 11 min.", "r²SCAN single point, 8 runs (spin-polarised): from 22 s (13 atoms, 1,089 k-points) to 3.7 min (39 atoms, 66 k-points, cell with vacuum) on 16 vCPUs (AMD EPYC), summing to 16 min.", "Together these used 8.8 vCPU-hours.", "These runs were for 4 cuts of its faces together."]}}